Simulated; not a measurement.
{"formula": "CaRh2Sn", "space_group": "Fm-3m", "property": "Mössbauer parameters", "of": {"nucleus": "119Sn"}, "method": {"name": "r²SCAN", "program": "dft", "known_error": "In our tests its isomer shifts missed 27 measured ones by 0.12 mm/s on average, and its splittings were typically a quarter off, and too large for tin(II)."}, "notes": ["The parameters are for atoms at rest. Velocities are for the γ ray of 23.87 keV.", "The isomer shift is against CaSnO₃ or SnO₂, from the density at the nucleus by a straight line that is fitted to the measured shifts of 27 sites. How well it ranks similar crystals hasn't been tested.", "The values leave out spin–orbit coupling."], "caution": "The crystal's structure or ground state is in some doubt; see the notes after the results.", "structure": {"cell": {"a": 6.537}, "sites": [["Ca", "4a", 0, 0, 0], ["Rh", "8c", 0.25, 0.25, 0.25], ["Sn", "4b", 0.5, 0.5, 0.5]], "relaxed_in": "r²SCAN", "starting_structure": "a calculated one from the Open Quantum Materials Database"}, "values": {"sites": {"Sn": {"isomer_shift_mm_per_s": 1.52, "quadrupole_splitting_mm_per_s": 0}}}, "ground_state": {"method": "r²SCAN", "program": "dft", "energy_above_hull_meV_per_atom": 30, "magnetic_order": "none"}, "notes_on_the_results": {"notes": ["By Löwdin's projections, Sn's valence shell holds 1.31 s and 2.74 p electrons. These counts move charge from anions to cations, so they compare only between sites with like neighbours, and to about 0.03 electron. In a few test crystals an s electron was worth about +3.6 mm/s of shift, and a p electron −0.4.", "The remaining notes are on the crystal's structure and ground state.", "Another structure of this formula, one built by analogy with a form of CaRh₂Si, in space group P6_3/mmc, lies 22 meV per atom below the crystal."]}, "run_times": {"this_property": ["r²SCAN single point with electric field gradients, 2 runs (4 atoms): 11 s (18×18×18 k-mesh) and 17 s (24×24×24 k-mesh) on 4 vCPUs (AMD EPYC).", "r²SCAN single point (4 atoms, 15×15×15 k-mesh): 13 s on 4 vCPUs (AMD EPYC).", "Together these used 2.7 vCPU-minutes."]}}